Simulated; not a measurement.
{"formula": "NiVSbO6", "space_group": "P-31c", "property": "magnetic ground state among collinear orders", "method": {"name": "r²SCAN+U (U = 2.4 eV on Ni and 1 eV on V)", "program": "dft", "known_error": "On oxides and halides with a U in our tests, it told rightly whether a magnet has a net moment or is an antiferromagnet in 158 of 184, missed measured ordered moments by 0.3 μB on average, and gave an order to 10 of 11 that really have none. Its competing phases and elements may have used any of our builds. Put on one zero, their energies agreed within 0.13 meV per atom in nine of ten, but about one magnetic run in fifty ended in another state."}, "notes": ["The moments are spins alone, and a site's is that within a sphere whose radius is about 0.4 of its atom's shortest bond.", "The values with spin–orbit coupling rest on a further run, with no atom moved and the spins started along c. All the others leave it out.", "In our tests on oxides of divalent Mn or Ni, the gap in r²SCAN with a U was mostly too narrow, by up to 1.8 eV."], "caution": "Some of these results are doubtful; see the notes after them.", "values": {"magnetic_order": "antiferromagnetic", "kind_of_order_is_decided_in_this_method": true, "net_moment_μB_per_formula_unit": 0.0, "site_moments_μB": {"Ni": [1.74, -1.74]}, "with_spin_orbit": {"sizes_of_spin_moments_μB": {"Ni": 1.74}}, "without_it_on_the_same_k_points": {"sizes_of_spin_moments_μB": {"Ni": 1.74}}, "list_of_orders": [{"order": "the ground state's order (spins opposed in none of the Ni–Ni pairs at 4.40 Å and 2/3 at 5.02 Å)", "energy_meV_per_magnetic_atom": -3.4}, {"order": "spins opposed in half of the Ni–Ni pairs at 4.40 Å and 2/3 at 5.02 Å", "energy_meV_per_magnetic_atom": -2.8}, {"order": "spins opposed in all of the Ni–Ni pairs at 4.40 Å and none at 5.02 Å", "energy_meV_per_magnetic_atom": -2.7}, {"order": "spins opposed in all of the Ni–Ni pairs at 4.40 Å and 2/3 at 5.02 Å", "energy_meV_per_magnetic_atom": -2.3}, {"order": "parallel spins", "energy_meV_per_magnetic_atom": 0}]}, "structure": {"cell": {"a": 5.021, "c": 8.791}, "sites": [["Ni", "2b", 0, 0, 0], ["V", "2c", "1/3", "2/3", 0.25], ["Sb", "2d", "2/3", "1/3", 0.25], ["O", "12i", 0.015, 0.3604, 0.1319]], "relaxed_in": "r²SCAN+U (U = 2.4 eV on Ni and 1 eV on V)", "starting_structure": "a calculated one from the Alexandria database"}, "ground_state": {"method": "r²SCAN+U", "program": "dft", "energy_above_hull_meV_per_atom": 144}, "notes_on_the_results": {"notes": ["By their coarse meshes of k-points, the list's energies can be several meV off.", "Spins are parallel out to 4.40 Å, and opposed in 2/3 of the Ni–Ni pairs at 5.02 Å and in 2/3 at 6.67 Å. The spins form alternating (100) layers, 4.3 Å apart.", "This is the lowest state found from eight collinear starts. The list's distances and energies, per Ni, are from rougher runs with fewer k-points, on the structure relaxed from parallel spins. With the full k-points, and relaxed only where that promised a gain, this state lies 3.4 meV per Ni below parallel spins. Relaxing this order promised next to no gain, so its structure is the one to which the parallel start relaxed. The list leaves out further states, from −1.4 up."]}}